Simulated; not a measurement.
{"material": "amorphous SiO₂/largely crystalline HfO₂ with an oxide layer of 50% Mg and 50% Nb, at 10.9×10¹⁴ cations/cm²", "family": "thinner and thicker dipole layers between amorphous silica and largely crystalline hafnia", "design": {"dopant": "Mg", "codopant": "Nb", "share": 50, "cations": 12}, "added_cations_1e14_per_cm2": {"Mg": 5.44, "Nb": 5.44}, "method": "Learned potentials made this structure. NEP89 quenched the two films, and PET-MAD relaxed them, and then, with every mass set to 25 u, melted the middle of the stack at 5000 K, held it at 3200 K for 4.5 ps, cooled it to 1400 K in 9 ps and then to 100 K, and relaxed it. r²SCAN at 500 eV (PAW, Γ point, dipole correction) then relaxed it for up to 12 steps, towards 0.12 eV/Å. Atoms tagged 0 stayed where the potentials put them, and those tagged 2 moved as one body. The undoped stacks' and crystalline oxides' values were calculated beforehand in the DFT code, with the same PAW files. A threshold shift is the vacuum step of a blank, which is the same stack with a layer of HfO₂, less this stack's. The blank's layer has as many cations as this one. What HSE06 adds to the blank is taken from a blank with eight. No cell was tested for whether bonds still join the silica to the hafnia.", "check_against_measurements": "At this dose the method failed its check. With La, Al and Y, mean shifts from the blank were 0.37 V off, where predicting no shift gives 0.29, though the three came out in the measured order. From the stack with no layer, which wasn't the check's zero, they were 0.20 V off. The measured values were interpolated or scaled from other doses, and the other elements and quantities are unchecked at this one. Measured with Mg alone, in other stacks: −0.2 V (Ritzenthaler et al., ICICDT 2015) and −0.5 V (Sato et al., VLSI Symposium 2008), both at unknown doses. No measured shift was compared for Nb.", "limits": "There is no silicon channel, gate metal or fixed charge, and the layer was put at the interface by hand. The potentials have no explicit long-range electrostatics. PET-MAD's energies favour large dipoles more than r²SCAN's do, so it probably exaggerates differences between layers. The slab's free faces can set its gap. The melt's height is fixed by an assumed volume for each oxide, which the added thickness mostly repeats.", "note": "This is one small glass. Its step scatters from glass to glass by 0.6 to 1.2 V, depending on the layer, so only the mean of many is a prediction. A state's shares are as the DFT code divides it among the atoms, and another division would give other shares.", "zero_of_the_shifts": "The blank only adds HfO₂ to HfO₂, which should shift nothing, yet its vacuum step lies 0.41 ± 0.05 V from that of the stack with no layer, for an unknown cause. So the zero of these shifts is unsure by about that much, and those from the blank were mostly more negative than the measured ones. This layer's mean shift is negative from the blank and positive from the stack with no layer, so the calculation doesn't show which way it moves a threshold.", "threshold_shift_of_all_cells_V": {"mean": -0.16, "standard_error": 0.075, "cells": 128, "mean_from_the_stack_with_no_layer": 0.25}, "r2SCAN": {"vacuum_step_hafnia_less_silica_eV": -1.875, "slab_gap_eV": 3.111, "highest_filled_state_shares": {"O": 0.95, "Si": 0.04, "Hf": 0.0, "Mg": 0.01, "Nb": 0.0}, "lowest_empty_state_shares": {"O": 0.29, "Si": 0.01, "Hf": 0.02, "Mg": 0.01, "Nb": 0.68}, "threshold_shift_V": 0.35, "largest_force_left_eV_per_angstrom": 0.262, "dopants": {"Mg": {"effective_coordination_number": 4.68, "oxygen_bond_angstrom": 2.043, "share_of_its_oxygens_on_Si": 0.29, "share_of_its_oxygens_on_Hf": 0.46}, "Nb": {"effective_coordination_number": 4.35, "oxygen_bond_angstrom": 1.907, "share_of_its_oxygens_on_Si": 0.31, "share_of_its_oxygens_on_Hf": 0.46}}, "Si_O_Si_bridges": 41, "oxygens_on_one_Si": 14, "O_O_bonds": 0}, "structure_from_the_learned_potentials": {"cell_angstrom": [10.5, 10.5, 30.0], "elements": "O O Si Si O O O O O Si O O O Si Si Si O O Si O Si O O Si O Si O Si O O O O O O O Si Si O Si O Si Si Si O O O Si Si O Si O O O O Si O O Si O O O O O O Si O O O O O Si O Hf O O O O Hf Hf Hf O O O O O Hf O Hf O Hf O O O O Hf Hf O O Hf O O O Hf Hf Hf O O O O Hf O O Hf O O Hf Hf O O O O O O O O Hf O Hf O O O O Hf O O O Hf Hf O Hf O O Hf O O Mg O Mg O Mg O O O Nb O O Nb O O O O O O O Nb Nb O O Mg O O Nb Mg O O Mg Nb", "tags": "010111000101001111101011001110110110000000100001010000011011101101010011221212221111212121112222121211121222112221121122122111121112122122211212111111111111111111111111111111111", "positions_angstrom": [[4.548, 9.423, 6.195], [9.859, 3.534, 9.225], [1.286, 8.733, 8.804], [0.609, 2.589, 9.64], [2.951, 2.076, 14.482], [3.756, 0.265, 10.182], [8.358, 1.677, 8.366], [8.595, 7.397, 7.659], [8.01, 4.345, 7.471], [4.348, 6.636, 10.161], [7.079, 8.586, 5.706], [0.332, 1.669, 10.929], [4.397, 6.359, 8.582], [4.321, 5.8, 7.086], [6.543, 7.372, 16.249], [3.08, 9.493, 10.933], [9.041, 8.605, 9.881], [7.534, 5.961, 12.35], [8.317, 5.021, 11.212], [0.946, 1.65, 8.348], [9.364, 7.25, 9.109], [2.76, 8.645, 8.117], [5.908, 1.564, 9.574], [2.695, 3.546, 13.877], [8.089, 6.135, 5.48], [7.242, 4.876, 6.126], [7.438, 8.554, 11.919], [4.294, 1.683, 9.663], [3.3, 9.721, 12.559], [6.336, 0.711, 5.224], [3.729, 8.059, 10.589], [3.505, 5.441, 10.866], [6.229, 2.314, 7.263], [4.011, 5.423, 16.186], [4.196, 4.275, 13.726], [0.662, 1.818, 6.737], [0.393, 9.435, 6.13], [3.767, 2.085, 8.198], [6.037, 2.273, 5.665], [2.039, 2.406, 6.161], [8.977, 3.139, 7.935], [6.831, 1.205, 8.264], [10.079, 1.038, 12.227], [0.237, 0.528, 5.831], [6.647, 10.227, 7.643], [4.456, 2.57, 5.525], [3.451, 2.866, 6.78], [8.431, 9.508, 11.052], [1.895, 8.942, 5.688], [2.907, 3.95, 10.976], [9.952, 2.892, 6.652], [6.951, 3.549, 5.154], [3.434, 4.455, 7.062], [9.718, 8.455, 5.537], [8.378, 7.651, 6.072], [4.082, 2.843, 10.763], [1.816, 3.641, 9.834], [3.227, 8.516, 6.543], [9.471, 4.42, 12.258], [0.028, 4.627, 17.021], [0.496, 1.147, 13.549], [3.613, 6.975, 6.216], [6.013, 0.249, 13.153], [5.893, 6.732, 10.593], [6.135, 9.835, 6.145], [8.882, 5.994, 10.013], [0.512, 7.299, 8.981], [1.091, 9.013, 19.178], [0.296, 9.447, 7.743], [5.799, 5.492, 6.52], [6.577, 7.197, 11.985], [1.577, 9.408, 10.269], [1.498, 0.214, 23.316], [5.333, 8.968, 22.837], [6.29, 7.332, 20.958], [0.13, 0.218, 24.789], [3.659, 6.189, 19.972], [9.335, 1.964, 24.417], [1.498, 7.214, 23.315], [9.335, 8.962, 24.419], [1.451, 1.894, 19.316], [9.222, 0.345, 20.527], [4.012, 0.492, 20.642], [9.302, 0.057, 17.032], [5.378, 7.217, 24.795], [10.404, 5.439, 20.707], [8.19, 0.214, 24.845], [7.772, 7.137, 19.384], [2.61, 1.964, 23.033], [5.226, 5.288, 20.699], [2.504, 3.558, 17.622], [1.201, 0.158, 21.198], [0.131, 7.217, 24.79], [8.19, 3.715, 24.844], [4.082, 8.963, 24.42], [6.747, 7.214, 23.321], [1.278, 5.466, 19.221], [0.083, 5.47, 22.832], [5.202, 9.792, 17.059], [7.858, 1.964, 23.033], [2.182, 7.102, 17.472], [1.186, 7.248, 21.1], [7.85, 3.674, 19.409], [1.498, 3.714, 23.316], [5.279, 9.205, 20.68], [8.189, 7.213, 24.846], [5.378, 0.216, 24.794], [7.859, 5.465, 23.032], [4.215, 3.533, 20.329], [5.419, 1.946, 20.75], [7.861, 8.964, 23.033], [5.379, 3.716, 24.796], [4.082, 5.464, 24.421], [4.098, 9.995, 15.24], [1.235, 3.75, 21.218], [4.083, 1.963, 24.422], [8.079, 0.283, 18.63], [6.266, 9.554, 18.979], [0.084, 8.969, 22.833], [5.332, 5.469, 22.838], [9.018, 5.507, 18.96], [0.13, 3.716, 24.788], [2.938, 3.715, 24.844], [3.659, 0.435, 17.795], [6.772, 1.946, 19.255], [10.442, 1.977, 20.7], [6.6, 3.692, 21.21], [6.747, 0.213, 23.322], [6.491, 0.214, 21.291], [9.233, 3.729, 20.886], [5.183, 2.896, 16.163], [2.938, 0.214, 24.844], [2.051, 5.202, 16.685], [0.083, 1.969, 22.831], [2.611, 8.965, 23.029], [8.762, 8.873, 19.142], [9.334, 5.464, 24.418], [6.746, 3.715, 23.321], [5.332, 1.97, 22.837], [2.452, 0.084, 19.428], [9.131, 7.138, 20.902], [2.937, 7.214, 24.843], [10.2, 9.022, 20.685], [2.61, 5.465, 23.031], [0.908, 9.664, 15.091], [7.234, 1.96, 11.132], [6.941, 3.501, 14.228], [2.445, 3.785, 19.627], [6.72, 0.536, 16.947], [7.107, 2.185, 15.987], [6.529, 5.36, 19.218], [6.41, 8.704, 15.302], [7.74, 3.829, 17.182], [2.242, 7.268, 19.304], [8.714, 1.911, 12.534], [7.395, 3.82, 10.758], [8.794, 5.258, 16.703], [3.571, 8.73, 19.65], [7.977, 7.094, 17.127], [9.658, 9.99, 12.033], [1.8, 4.476, 14.857], [9.07, 2.194, 15.179], [9.338, 2.27, 18.799], [9.107, 5.082, 14.91], [5.255, 4.489, 15.232], [8.712, 3.492, 13.762], [6.572, 5.938, 15.49], [1.185, 1.502, 16.465], [3.249, 1.991, 16.499], [5.432, 7.747, 17.348], [7.727, 0.267, 10.451], [10.399, 0.553, 15.582], [2.305, 0.228, 14.001], [2.148, 3.641, 12.366], [5.389, 7.583, 13.037], [0.492, 2.761, 17.735], [5.139, 9.38, 13.749]]}, "structure_after_r2SCAN": {"cell_angstrom": [10.5, 10.5, 30.0], "elements": "O O Si Si O O O O O Si O O O Si Si Si O O Si O Si O O Si O Si O Si O O O O O O O Si Si O Si O Si Si Si O O O Si Si O Si O O O O Si O O Si O O O O O O Si O O O O O Si O Hf O O O O Hf Hf Hf O O O O O Hf O Hf O Hf O O O O Hf Hf O O Hf O O O Hf Hf Hf O O O O Hf O O Hf O O Hf Hf O O O O O O O O Hf O Hf O O O O Hf O O O Hf Hf O Hf O O Hf O O Mg O Mg O Mg O O O Nb O O Nb O O O O O O O Nb Nb O O Mg O O Nb Mg O O Mg Nb", "tags": "010111000101001111101011001110110110000000100001010000011011101101010011221212221111212121112222121211121222112221121122122111121112122122211212111111111111111111111111111111111", "positions_angstrom": [[4.548, 9.423, 6.195], [9.824, 3.494, 9.263], [1.286, 8.733, 8.804], [0.607, 2.576, 9.642], [3.178, 2.357, 14.459], [3.744, 0.304, 10.116], [8.358, 1.677, 8.366], [8.595, 7.397, 7.659], [8.01, 4.345, 7.471], [4.362, 6.668, 10.15], [7.079, 8.586, 5.706], [0.408, 1.635, 10.932], [4.397, 6.359, 8.582], [4.321, 5.8, 7.086], [6.907, 7.963, 15.984], [3.127, 9.536, 10.915], [8.962, 8.486, 10.007], [7.787, 6.296, 12.27], [8.453, 5.161, 11.242], [0.946, 1.65, 8.348], [9.363, 7.238, 9.094], [2.76, 8.645, 8.117], [5.936, 1.589, 9.597], [2.913, 3.801, 13.795], [8.089, 6.135, 5.48], [7.242, 4.876, 6.126], [7.203, 8.822, 11.873], [4.316, 1.721, 9.653], [3.433, 9.825, 12.504], [6.336, 0.711, 5.224], [3.831, 8.128, 10.556], [3.459, 5.508, 10.825], [6.229, 2.314, 7.263], [4.185, 6.195, 15.751], [4.382, 4.542, 13.551], [0.662, 1.818, 6.737], [0.393, 9.435, 6.13], [3.767, 2.085, 8.198], [6.037, 2.273, 5.665], [2.039, 2.406, 6.161], [8.977, 3.139, 7.935], [6.831, 1.205, 8.264], [10.161, 1.026, 12.245], [0.237, 0.528, 5.831], [6.647, 10.227, 7.643], [4.456, 2.57, 5.525], [3.451, 2.866, 6.78], [8.437, 9.582, 11.044], [1.895, 8.942, 5.688], [2.906, 4.002, 10.923], [9.952, 2.892, 6.652], [6.951, 3.549, 5.154], [3.434, 4.455, 7.062], [9.718, 8.455, 5.537], [8.378, 7.651, 6.072], [4.099, 2.909, 10.722], [1.797, 3.653, 9.816], [3.227, 8.516, 6.543], [9.736, 4.651, 12.163], [0.262, 5.421, 16.802], [0.652, 1.124, 13.516], [3.613, 6.975, 6.216], [6.076, 0.638, 12.723], [5.903, 6.683, 10.64], [6.135, 9.835, 6.145], [8.861, 5.901, 9.861], [0.512, 7.299, 8.981], [1.279, 9.69, 19.016], [0.296, 9.447, 7.743], [5.799, 5.492, 6.52], [6.58, 7.307, 11.97], [1.606, 9.383, 10.279], [1.691, 0.925, 23.16], [5.525, 9.679, 22.68], [6.505, 8.024, 20.788], [0.322, 0.928, 24.632], [3.865, 6.881, 19.835], [9.528, 2.674, 24.26], [1.69, 7.925, 23.158], [9.528, 9.673, 24.262], [1.704, 2.613, 19.16], [9.443, 1.032, 20.363], [4.225, 1.199, 20.443], [9.525, 0.685, 16.987], [5.571, 7.928, 24.639], [10.581, 6.129, 20.572], [8.382, 0.924, 24.688], [8.008, 7.766, 19.201], [2.802, 2.675, 22.876], [5.444, 5.992, 20.529], [2.739, 4.354, 17.494], [1.416, 0.853, 21.036], [0.323, 7.928, 24.633], [8.382, 4.425, 24.687], [4.275, 9.673, 24.264], [6.939, 7.925, 23.165], [1.454, 6.182, 19.118], [0.275, 6.18, 22.675], [5.386, 10.44, 16.913], [8.05, 2.675, 22.876], [2.451, 7.746, 17.328], [1.386, 7.968, 20.968], [8.088, 4.366, 19.261], [1.69, 4.425, 23.159], [5.476, 9.895, 20.518], [8.382, 7.924, 24.689], [5.571, 0.927, 24.637], [8.051, 6.176, 22.876], [4.435, 4.236, 20.179], [5.63, 2.65, 20.584], [8.053, 9.674, 22.876], [5.571, 4.427, 24.639], [4.274, 6.174, 24.265], [4.532, 10.288, 14.993], [1.45, 4.447, 21.071], [4.275, 2.674, 24.266], [8.271, 0.939, 18.517], [6.43, 10.241, 18.816], [0.276, 9.679, 22.676], [5.524, 6.18, 22.681], [9.228, 6.149, 18.875], [0.322, 4.426, 24.631], [3.13, 4.426, 24.687], [3.84, 1.069, 17.591], [6.978, 2.629, 19.077], [10.678, 2.678, 20.534], [6.816, 4.392, 21.049], [6.94, 0.924, 23.165], [6.695, 0.909, 21.127], [9.442, 4.395, 20.781], [5.285, 3.662, 16.154], [3.13, 0.924, 24.687], [2.302, 5.878, 16.406], [0.275, 2.68, 22.674], [2.804, 9.675, 22.872], [8.924, 9.544, 19.018], [9.527, 6.175, 24.261], [6.939, 4.425, 23.165], [5.524, 2.68, 22.681], [2.644, 0.768, 19.268], [9.329, 7.833, 20.761], [3.129, 7.924, 24.686], [10.399, 9.695, 20.53], [2.802, 6.175, 22.874], [1.418, 10.226, 15.451], [7.134, 1.879, 11.344], [7.062, 3.87, 14.219], [2.671, 4.541, 19.493], [6.905, 1.14, 16.741], [7.232, 2.871, 15.978], [6.725, 6.044, 19.033], [6.938, 9.131, 14.847], [8.019, 4.419, 17.064], [2.433, 7.943, 19.146], [8.842, 1.945, 12.57], [7.503, 3.859, 11.35], [8.986, 5.841, 16.369], [3.77, 9.423, 19.493], [8.307, 7.712, 16.896], [9.649, 9.992, 12.074], [2.065, 4.78, 14.764], [9.366, 2.68, 15.024], [9.586, 2.981, 18.685], [9.222, 5.407, 14.657], [5.437, 5.082, 15.004], [8.788, 3.682, 13.53], [6.877, 6.439, 15.398], [1.36, 2.239, 16.432], [3.389, 2.696, 16.449], [5.791, 8.434, 17.037], [7.885, 0.381, 10.392], [10.742, 1.069, 15.6], [2.672, 0.44, 14.017], [2.218, 3.728, 12.349], [5.451, 7.651, 13.09], [0.673, 3.568, 17.595], [5.53, 9.64, 13.499]]}, "run_times": ["melt and quench of 2 cells with the learned potential PET-MAD, 64 runs (177 atoms): 2,523 to 6,088 s each on 4 vCPUs (AMD EPYC, Intel Xeon).", "r²SCAN relaxation, 128 runs (177 atoms): 108 to 919 s each on 16 vCPUs (AMD EPYC, Intel Xeon).", "HSE06 single point, 4 runs (177 atoms): 481 to 632 s each on 16 vCPUs (AMD EPYC)."]}